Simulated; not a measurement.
{"formula": "Hf3CoGe3", "space_group": "C2/m", "property": "Bader charges", "method": {"name": "r²SCAN, with Bader's analysis of the density", "program": "our DFT code", "known_error": "In our tests on over 100 crystals, our DFT code's and VASP's mean charges of an element differed by 0.01 e in the median, and by about 0.3 e at most, in perchlorates, where our DFT code's match a calculation with all the electrons."}, "notes": ["Sites are numbered by element in the order of the structure's list, and are given only where an element's atoms differ by 0.05 e or more.", "A Bader charge is not an oxidation state: in a salt it's usually smaller, and in an alloy it also counts how the atoms share the space.", "Our own script averages the atoms' charges, and gives any maximum of the density on a bond between two like atoms of a non-metal or metalloid to those atoms.", "Electrons between the atoms, as in an electride, count as an atom's unless the density has a maximum there.", "The values leave out spin–orbit coupling.", "The remaining notes are on the crystal's structure and ground state.", "r²SCAN puts the magnetic metals Cr, Fe and Co too low in energy beside many of their compounds, so one that has been made can seem unstable, most of all where that element is among its competing phases."], "values": {"mean_charges_e": {"Hf": 1.47, "Co": -0.88, "Ge": -1.18}, "charges_of_unlike_sites_e": {"Hf1": 1.55, "Hf2": 1.39, "Hf3": 1.48, "Ge1": -0.72, "Ge2": -1.4, "Ge3": -1.42}, "mean_basin_volumes_Å3": {"Hf": 14.7, "Co": 14.4, "Ge": 19.8}}, "structure": {"cell": {"a": 9.81, "b": 3.862, "c": 13.246, "beta": 109.9}, "sites": [["Hf", "4i", 0.0157, 0, 0.3807], ["Hf", "4i", 0.1035, 0, 0.922], ["Hf", "4i", 0.2379, 0, 0.2345], ["Co", "4i", 0.2623, 0, 0.6184], ["Ge", "4i", 0.3512, 0, 0.4635], ["Ge", "4i", 0.3763, 0, 0.924], ["Ge", "4i", 0.4835, 0, 0.7637]], "relaxed_in": "r²SCAN", "starting_structure": "a calculated one from the Alexandria database"}, "ground_state": {"method": "r²SCAN", "program": "our DFT code", "energy_above_hull_meV_per_atom": 4, "magnetic_order": "none"}, "run_times": {"this_property": ["Our DFT code, r²SCAN single point with Bader charges (14 atoms, 432 k-points): 41 s on 16 vCPUs (AMD EPYC)."]}}